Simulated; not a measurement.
{"formula": "Ca2Ag2US6", "space_group": "C2/m", "property": "refractive index and optical absorption", "method": {"name": "r²SCAN+rVV10 by independent particles, moved to HSE06's gap, without excitons, local fields, phonons or spin–orbit coupling", "program": "dft", "known_error": "In our tests on 54 crystals with direct gaps over 1.2 eV, it missed the refractive index measured below the gap by 3% on average, while Abbe numbers were about a quarter too high, and absorption near the edge was often only half the measured."}, "notes": ["The onsets share the error of HSE06's gap. In our three tests on gaps that end in an empty f level, HSE06 without spin–orbit coupling lay 0 to 1.1 eV above the measured optical gap.", "Coordinates of k are in the reciprocal axes of the conventional cell.", "The remaining notes are on the crystal's structure and ground state.", "r²SCAN+rVV10 puts Cu's and Ag's filled d levels too high, so such a compound's gap is typically 0.6 to 1.1 eV too narrow, and can close.", "With spin–orbit coupling a gap in r²SCAN+rVV10 is usually too narrow, so it needn't be nearer the real one than the gap without."], "caution": "Some of these results are doubtful; see the notes after them.", "structure": {"cell": {"a": 7.019, "b": 12.079, "c": 6.309, "beta": 103.18}, "sites": [["Ag", "4g", 0, 0.1276, 0], ["Ca", "4h", 0, 0.3321, 0.5], ["U", "2c", 0, 0, 0.5], ["S", "4i", 0.262, 0, 0.2759], ["S", "8j", 0.2043, 0.1547, 0.732]], "relaxed_in": "r²SCAN+rVV10", "starting_structure": "a calculated one from the Alexandria database"}, "values": {"refractive_index_at_long_wavelengths": 2.57, "electronic_permittivity": 6.63, "refractive_index_at_589_nm": 3.27, "refractive_index_at_589_nm_by_polarisation": {"at 26° from a": 2.9, "along b": 3.18, "at 12° from c": 3.67}, "birefringence_at_long_wavelengths": 0.239, "birefringence_at_589_nm": 0.765, "abbe_number": null, "onset_of_direct_absorption_at_1_per_μm_eV": 1.7, "onset_above_band_gap_eV": 0.09, "onset_of_direct_absorption_at_10_per_μm_eV": 2.15, "direct_absorption_at_589_nm_per_μm": 6.6, "efficiency_of_an_ideal_solar_cell_0.5_μm_thick_by_direct_absorption_percent": 26.8}, "ground_state": {"method": "r²SCAN+rVV10", "program": "dft", "energy_above_hull_meV_per_atom": 63, "magnetic_order": "none"}, "notes_on_the_results": {"notes": ["Every transition is moved up by 1.09 eV, which makes the least direct gap 1.60 eV, as in HSE06. That is also its band gap.", "The transition across r²SCAN+rVV10's least direct gap, at the zone-boundary point k = (0, 1, 0.5), is forbidden or nearly so: its Kane energy 2|p|²/m is under 0.01 eV. No transition at that point up to 3.0 eV higher has a mean Kane energy of 1 eV.", "Some polarisation reaches 1 per μm at 1.69 eV, and at 2.03 eV all of them do, a spread of 0.34 eV. The first polarisation lies at 3° from c and the last along b, 90° apart.", "Up to 9 eV, the mean ε₂, smoothed by 0.1 eV, has peaks of 5.1 at 2.4 eV, 4.9 at 3.1 eV, 6.2 at 7.0 eV and 6.5 at 8.3 eV.", "Light of 589 nm lies above the direct gap, so the index there is the real part of a complex one, which we haven't tested and which can change fast with the wavelength. The mean index doesn't rise from 656 nm to 486, where it is 2.89 and 2.59, so it has no Abbe number.", "Sunlight (AM1.5G) offers 25.3 mA/cm² above the band gap of 1.60 eV, of which a film 500 nm thick on a mirror, with no reflection at its front, absorbs 22.4. With only the radiative loss of a perfect absorber with that gap, a film's efficiency would be 26.8%. That is as uncertain as the absorption near the edge.", "The shift exceeds the gap that it corrects, so the strength of the absorption near the edge is uncertain. With an empty 5f shell, the real absorption can begin far under HSE06's gap. UO₃'s begins about 1 eV under it (Wei et al., Chem. Sci. 16, 6744, 2025), and uranyl salts absorb from 2.5 eV (Skrodzki et al., Sci. Rep. 8, 11629, 2018), though our HSE06 gives UO₂F₂ a gap of 5.0 eV. If p, d or f levels of uranium form a band edge, spin–orbit coupling mixes them, which can brighten a weak or forbidden transition, though not one that parity forbids, and can shrink the spread between polarisations. r²SCAN+rVV10 misplaces the f levels of uranium, so the transitions from or to them are unreliable.", "Spin–orbit coupling, which is left out, narrows the least direct gap by 0.13 eV, and may move the onsets by as much."]}, "run_times": {"this_property": ["HSE06 single point with band energies (11 atoms, 80 k-points, bands at 5 k-points): 4.3 min on 16 vCPUs (Intel Xeon).", "r²SCAN+rVV10 single point with independent-particle optics (11 atoms, 150 k-points, 125 bands, k·p interpolation between the k-points): 19 s on 16 vCPUs (AMD EPYC).", "r²SCAN+rVV10 single point with independent-particle optics (11 atoms, 150 k-points, 1 k-point for the optics, 39 empty bands): 15 s on 16 vCPUs (AMD EPYC).", "Together these used 78 vCPU-minutes."]}}